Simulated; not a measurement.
{"formula": "Ba3TiTa2O9", "space_group": "P-1", "property": "altermagnetism and spin splitting", "method": {"name": "r²SCAN+U (U = 1.4 eV on Ti)", "program": "dft", "known_error": "Its classing of a given order agreed with a second analysis for all 137 antiferromagnets in our tests, so it is as sure as the calculated order and structure."}, "notes": ["These values belong to the calculated collinear order, which may well not be the real one, and another order would have others.", "In the calculated order, spins are opposed in half of the Ti–Ti pairs at 5.79 Å and in all at 5.82 Å. The real crystal's pattern can be another.", "The values leave out spin–orbit coupling.", "The remaining notes are on the crystal's structure and ground state.", "r²SCAN+U can choose the wrong magnetic order, or give one to a crystal that really has none.", "A U can give moments to a compound with one d electron that really has none, as it does the metal SrVO₃, and VO₂, whose ions really pair.", "With a U, an order of the d orbitals can distort a crystal far more than it really does."], "caution": "The crystal's structure or ground state is in some doubt; see the notes after the results.", "structure": {"cell": {"a": 5.787, "b": 5.792, "c": 7.114, "alpha": 90.23, "beta": 90.3, "gamma": 119.65}, "sites": [["Ba", "1a", 0, 0, 0], ["Ba", "2i", 0.3349, 0.671, 0.3369], ["Ti", "1b", 0, 0, 0.5], ["Ta", "2i", 0.3327, 0.6654, 0.8265], ["O", "1c", 0, 0.5, 0], ["O", "1d", 0.5, 0, 0], ["O", "1e", 0.5, 0.5, 0], ["O", "2i", 0.1701, 0.3418, 0.6755], ["O", "2i", 0.17, 0.8271, 0.6744], ["O", "2i", 0.3465, 0.174, 0.3243]], "relaxed_in": "r²SCAN+U (U = 1.4 eV on Ti)", "starting_structure": "a calculated one from the Open Quantum Materials Database"}, "values": {"is_altermagnet": false, "largest_spin_moment_within_a_sphere_μB": 1.07}, "ground_state": {"method": "r²SCAN+U", "program": "dft", "energy_above_hull_meV_per_atom": 3, "magnetic_order": "antiferromagnetic"}, "notes_on_the_results": {"notes": ["It isn't an altermagnet, since a translation takes one spin's atoms to the other's, which makes the two spins' bands the same at every k-point. None of the orders that were searched is one.", "The remaining notes are on the crystal's structure and ground state.", "The crystal's structure is within 0.1 Å of space group P-3m1.", "The crystal's relaxation began in space group P-3m1 with 15 atoms in the primitive cell, and didn't keep that symmetry.", "Against the structure on which the magnetic orders were first compared, the lowest one's relaxation strains the crystal by up to 1.0% and shifts atoms by up to 0.06 Å.", "The crystal comes out as a metal with its U, which suits insulators: a U favours moments, and an order of charges or orbitals that would open a gap can be missed."]}}